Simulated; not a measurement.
{"series": "Capture at the levels of Ag_Ga in zinc-blende GaP", "what_changes": "the charge", "about": "These values are gathered from the members' own records, and the series may have further members that aren't given here. A pair of members is compared in the methods that have both. The methods disagree on it if two put it in opposite orders, each by more than any stated margin, and it's otherwise too close to tell if one is within that margin. Signs are counted likewise. A percentage is null where the mean size is within the margin. Agreement between methods doesn't show that they're right.", "quantities": [{"quantity": "the level above the valence band, in eV", "methods_and_checks": ["DFT, in supercells of 120 to 224 sites, with the screened hybrid HSE06, r²SCAN with 1/ε∞ of exact exchange (DD-r²SCAN), the middle-range hybrid HISS and plain r²SCAN. Each has its own band edges and its own curves, along the line between the two charges' minima. A small v is a vacancy. HSE06's levels passed their lab check, missing 55 measured ones, mostly in Si, Ge and GaN, by 0.13 eV on average (10% of the gap), while HISS's and r²SCAN's failed it. HSE06's differences within a host missed by 0.14 eV, nearly their own mean size, its only three in oxides were about 0.4 eV too shallow, and no gate oxide or silicon nitride was checked."], "members": [{"member": "(+1/0)", "note": "Its own record has further notes. It's outside the gap in r²SCAN.", "HSE06": 0.02, "DD-r²SCAN": 0.07, "HISS": 0.12, "r²SCAN": -0.09}, {"member": "(0/-1)", "note": "Its own record has further notes.", "HSE06": 0.46, "DD-r²SCAN": 0.52, "HISS": 0.57, "r²SCAN": 0.34}, {"member": "(-1/-2)", "HSE06": 0.84, "DD-r²SCAN": 0.9, "HISS": 0.97, "r²SCAN": 0.69}], "agreement": {"margin": 0.03, "all methods": {"on_each_pair's_order": {"agree": 3, "disagree": 0}}, "DD-r²SCAN against HSE06": {"on_each_member's_sign": {"disagree": 0}, "on_each_pair's_order": {"agree": 3, "disagree": 0}, "mean_difference": 0.0567, "mean_absolute_difference_as_percent_of_the_mean_size": 12.9}, "HISS against HSE06": {"on_each_member's_sign": {"disagree": 0}, "on_each_pair's_order": {"agree": 3, "disagree": 0}, "mean_difference": 0.113, "mean_absolute_difference_as_percent_of_the_mean_size": 25.8, "mean_absolute_difference_in_changes_between_members_as_percent_of_their_mean_size": 3.7}, "r²SCAN against HSE06": {"on_each_member's_sign": {"disagree": 0}, "on_each_pair's_order": {"agree": 3, "disagree": 0}, "mean_difference": -0.127, "mean_absolute_difference_as_percent_of_the_mean_size": 28.8, "mean_absolute_difference_in_changes_between_members_as_percent_of_their_mean_size": 4.9}}}, {"quantity": "the mean of the two charges' relaxation energies, in eV", "methods_and_checks": ["DFT, in supercells of 120 to 224 sites, with the screened hybrid HSE06, r²SCAN with 1/ε∞ of exact exchange (DD-r²SCAN), the middle-range hybrid HISS and plain r²SCAN. Each has its own band edges and its own curves, along the line between the two charges' minima. A small v is a vacancy. These missed their lab check: 20 in HSE06, mostly in GaN, were too large by 0.17 eV on average (53% of their mean), as an offset and not a factor, though changes within a host were good to 28%."], "members": [{"member": "(+1/0)", "note": "Its own record has further notes.", "HSE06": 0.14, "DD-r²SCAN": 0.14, "HISS": 0.17, "r²SCAN": 0.12}, {"member": "(0/-1)", "note": "Its own record has further notes.", "HSE06": 0.13, "DD-r²SCAN": 0.12, "HISS": 0.16, "r²SCAN": 0.09}, {"member": "(-1/-2)", "HSE06": 0.14, "DD-r²SCAN": 0.13, "HISS": 0.16, "r²SCAN": 0.11}], "agreement": {"margin": 0.03, "all methods": {"on_each_member's_sign": {"agree": 3, "disagree": 0}, "on_each_pair's_order": {"agree": 0, "disagree": 0, "too_close_to_tell": 3}}, "DD-r²SCAN against HSE06": {"on_each_member's_sign": {"agree": 3, "disagree": 0}, "on_each_pair's_order": {"agree": 0, "disagree": 0, "too_close_to_tell": 3}, "mean_difference": -0.00667, "mean_absolute_difference_as_percent_of_the_mean_size": 4.9, "mean_absolute_difference_in_changes_between_members_as_percent_of_their_mean_size": null}, "HISS against HSE06": {"on_each_member's_sign": {"agree": 3, "disagree": 0}, "on_each_pair's_order": {"agree": 0, "disagree": 0, "too_close_to_tell": 3}, "mean_difference": 0.0267, "mean_absolute_difference_as_percent_of_the_mean_size": 19.5, "mean_absolute_difference_in_changes_between_members_as_percent_of_their_mean_size": null}, "r²SCAN against HSE06": {"on_each_member's_sign": {"agree": 3, "disagree": 0}, "on_each_pair's_order": {"agree": 0, "disagree": 0, "too_close_to_tell": 3}, "mean_difference": -0.03, "mean_absolute_difference_as_percent_of_the_mean_size": 22.0, "mean_absolute_difference_in_changes_between_members_as_percent_of_their_mean_size": null}}}, {"quantity": "the classical barrier to capturing a hole, in eV, where the level is in the gap and the curves give one under 2.5", "methods_and_checks": ["DFT, in supercells of 120 to 224 sites, with the screened hybrid HSE06, r²SCAN with 1/ε∞ of exact exchange (DD-r²SCAN), the middle-range hybrid HISS and plain r²SCAN. Each has its own band edges and its own curves, along the line between the two charges' minima. A small v is a vacancy. These missed their lab check: half of 16 in HSE06 were 0.12 to 2.3 eV where the measured activation energy is under 0.09, so a high one doesn't show that the real capture is slow."], "members": [{"member": "(+1/0)", "note": "Its own record has further notes.", "HSE06": 0.03, "DD-r²SCAN": 0.01, "HISS": 0.0}, {"member": "(0/-1)", "note": "Its own record has further notes. HSE06's, DD-r²SCAN's, HISS's and r²SCAN's rest on an extended curve."}, {"member": "(-1/-2)", "note": "HSE06's, DD-r²SCAN's, HISS's and r²SCAN's rest on an extended curve."}]}]}